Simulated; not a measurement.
{"series": "F in place of O, in a stack of monoclinic HfO₂(010) between TiN(001) electrodes with 3.7 more O per nm², by its depth", "what_changes": "its depth", "about": "These values are gathered from the members' own records, and the series may have further members that aren't given here. A pair of members is compared in the methods that have both. The methods disagree on it if two put it in opposite orders, each by more than any stated margin, and it's otherwise too close to tell if one is within that margin. Signs are counted likewise. A percentage is null where the mean size is within the margin. Agreement between methods doesn't show that they're right.", "quantities": [{"quantity": "the formation energy at the electrode's Fermi level, with atoms from their elements, in eV", "methods_and_checks": ["Plane-wave PAW DFT, with waves that fade out about a cutoff of 510 eV and end at 561, a shifted 2×2×1 k-mesh and 0.2 eV of Gaussian smearing, extrapolated to none. The meta-GGA r²SCAN relaxed all the atoms, and so did the screened hybrid HSE06 for a defect that was put over 3.5 Å into the oxide. The other values, with the meta-GGA LAK's and the GGA PBEsol's, are single points on r²SCAN's structures. Each functional's last run had a search for lower electronic states, and a free spin unless a note says otherwise. A hybrid gives the oxide the widest gap of these, and is the least suited to the metal. Against 10 measured barriers for electrons, in stacks with stoichiometric interfaces, HSE06 was 1.34 eV off on average (42% of their size), mostly too low. That failed our check, as it did no better between like cases than predicting no change. Against 8 measured barriers for electrons, in stacks with oxidised interfaces, HSE06 was 0.80 eV off on average (25% of their size), mostly too low. That failed our check, as it did no better between like cases than predicting no change. A defect's shift of the barrier had the measured sign in 9 of 9 cases in HSE06, as a median over sites, though 7 of those medians were under 0.1 eV. No formation energy or size of a shift was checked. The cell is neutral, so any charge on the defect comes from the electrodes, whose Fermi level sets it. Every value is for this cell's 9.4 × 10¹³ defects per cm², with no correction to a lone defect. Inside the oxide that density favours smaller charges, lowers a positive defect's levels and raises a negative one's. No value has vibrations or temperature. "], "members": [{"member": "2.0 Å from the electrode's outer plane at interface 1, where O126 had two Hf and one Ti", "HSE06": -0.14, "LAK": -0.23, "r²SCAN": -0.25, "PBEsol": -0.26}, {"member": "4.7 Å from the electrode's outer plane at interface 1, in the monoclinic HfO₂, where O152 had three Hf", "note": "Its charge state is +1 in HSE06, LAK and r²SCAN. In HSE06 and r²SCAN the bonding also changed over 5 Å from the defect (N116–Hf130, Hf130–O149 and Hf129–O292), which is particular to this model, and the bands' shifts include that dipole. Atoms there moved by up to 0.8 Å, so in another cell the energy could differ by half an eV or more. ", "HSE06": -0.26, "LAK": -0.31, "r²SCAN": -0.38}, {"member": "7.4 Å from the electrode's outer plane at interface 1, in the monoclinic HfO₂, where O173 had three Hf", "note": "Its charge state is +1 in HSE06, LAK and r²SCAN. In HSE06 and r²SCAN the bonding also changed over 5 Å from the defect (5 bonds), which is particular to this model, and the bands' shifts include that dipole. ", "HSE06": 0.03, "LAK": -0.16, "r²SCAN": -0.16}, {"member": "10.0 Å from the electrode's outer plane at interface 1, in the monoclinic HfO₂, where O198 had three Hf", "note": "Its charge state is +1 in HSE06, LAK and r²SCAN. In HSE06 and r²SCAN the bonding also changed over 5 Å from the defect (N21–Hf278, N116–Hf130, Hf130–O149 and O258–Hf278), which is particular to this model, and the bands' shifts include that dipole.", "HSE06": 0.08, "LAK": -0.16, "r²SCAN": -0.15}], "agreement": {"margin": 0.05, "all methods": {"on_each_member's_sign": {"agree": 2, "disagree": 1, "too_close_to_tell": 1}, "on_each_pair's_order": {"agree": 5, "disagree": 0, "too_close_to_tell": 1}}, "LAK against HSE06": {"on_each_member's_sign": {"agree": 2, "disagree": 1, "too_close_to_tell": 1}, "on_each_pair's_order": {"agree": 5, "disagree": 0, "too_close_to_tell": 1}, "mean_difference": -0.142, "mean_absolute_difference_as_percent_of_the_mean_size": 111.8, "mean_absolute_difference_in_changes_between_members_as_percent_of_their_mean_size": 56.3}, "r²SCAN against HSE06": {"on_each_member's_sign": {"agree": 2, "disagree": 1, "too_close_to_tell": 1}, "on_each_pair's_order": {"agree": 5, "disagree": 0, "too_close_to_tell": 1}, "mean_difference": -0.162, "mean_absolute_difference_as_percent_of_the_mean_size": 127.5, "mean_absolute_difference_in_changes_between_members_as_percent_of_their_mean_size": 36.1}}}]}